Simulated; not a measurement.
{"formula": "Na2UF6", "space_group": "Immm", "property": "magnetic ordering temperature, exchange couplings and magnons", "method": {"name": "r²SCAN+U (U = 1 eV on uranium) fit to collinear orders' energies, with a classical Monte Carlo", "program": "The DFT code and UppASD 6.0.2", "known_error": "Our tests had too few crystals with such spins to give its error."}, "notes": ["The couplings are from the energies of collinear orders, with the relaxed crystal held. 16 runs were made, in cells of up to 36 atoms. The k-meshes have 24 to 36 points.", "The Curie–Weiss temperature is much rougher than an ordering temperature, and can have the wrong sign where couplings compete.", "With the same couplings, quantum spins S would have mean-field and Curie–Weiss temperatures (S + 1)/S times as large as these classical ones.", "With a U the couplings and magnons may still be too strong. Classical spins order too low, which can hide that in the temperature.", "The remaining notes are on the crystal's structure and ground state.", "A real form can lie above another if it is made at high pressure or temperature. DFT can also misrank two forms, as r²SCAN puts rutile above anatase, and hcp Co above bcc.", "The ground state's moments on uranium are the spins alone, without the orbital moments that spin–orbit coupling brings. The real moments on uranium, and their order, may be quite different, or they may vanish.", "In our tests on UO₂, CeO₂ and CeF₃, the gap in r²SCAN+U was about 1 to 3 eV too narrow (against the measured gaps in Chen and Kaltsoyannis, J. Phys. Chem. C 126, 11426, 2022; Lukens et al., Chemical Science, 2023; and Itoh et al., Journal of Luminescence, 2009).", "With spin–orbit coupling a gap in r²SCAN+U is usually too narrow, so it needn't be nearer the real one than the gap without.", "r²SCAN+U can choose the wrong magnetic order, or give one to a crystal that really has none."], "caution": "Some of these results are doubtful; see the notes after them.", "values": {"neel_temperature_K": null}, "structure": {"cell": {"a": 4.044, "b": 5.514, "c": 11.193}, "sites": [["Na", "4i", 0, 0, 0.3302], ["U", "2a", 0, 0, 0], ["F", "4h", 0, 0.2709, 0.5], ["F", "8l", 0, 0.2468, 0.1552]], "relaxed_in": "r²SCAN+U (U = 1 eV on uranium)", "starting_structure": "a calculated one from the Materials Project"}, "ground_state": {"method": "r²SCAN+U", "program": "dft", "energy_above_hull_meV_per_atom": 12, "magnetic_order": "antiferromagnetic"}, "notes_on_the_results": {"notes": ["Because of the f moments of U, none of the figures below is given as a value.", "They are fitted to E = −Σ J e·e over pairs of unit vectors, so a positive J favours parallel spins. There are 5 couplings, out to 8.1 Å, which take in those of longer bonds. The fit misses the energies by 0.00 meV per spin, where those energies span 1.00 meV per spin. The spins are U 2.0 μB, by the orders' net moments. Spin–orbit coupling is left out, and the functional describes the f moments of U badly, so what follows may be far from the truth.", "The chief couplings in meV, each with the first atom's number of such neighbours and how their spins lie: U–U −0.47 (2 at 4.04 Å, opposed), −0.02 (2 at 5.51 Å, opposed), 0.00 (8 at 6.56 Å, half opposed), 0.00 (4 at 6.84 Å, parallel), 0.00 (2 at 8.09 Å, parallel).", "All of one atom's couplings add up to: U +0.99 meV. In such a sum each counts as positive where it favours this order. In the model, parallel spins lie 0.97 meV per spin above this order, with the structure held.", "In the model this order is stable against every small turn, so no spiral, canting or other order lies lower.", "In a classical Monte Carlo (UppASD) it orders at 0.75 K, against 3.8 K in mean field. In one direction its order has next to no stiffness, since its layers or chains are hardly coupled or since couplings cancel, and a lone layer or chain of such spins never quite orders. So the Monte Carlo's figure is only an estimate: the temperature at which the order spreads across the finite sample that was simulated, or across one of its layers. Whether and where the real crystal orders would depend on its anisotropy and on quantum fluctuations, which are left out. The Curie–Weiss temperature is −3.7 K for these classical spins.", "Magnons, by UppASD's linear spin-wave theory without anisotropy: their band is 1.0 meV wide, and long waves travel at 0.59 km/s in the fastest direction. The long waves' speed in the slowest direction couldn't be settled.", "The remaining notes are on the crystal's structure and ground state.", "The crystal lies 12 meV per atom above another structure of this formula, a measured one (COD 1001038) in space group P3."]}, "run_times": {"this_property": ["r²SCAN+U single point, 8 runs (18 atoms, spin-polarised): from 25 s to 36 s (both of those: 36 k-points) on 4 vCPUs (AMD EPYC), summing to 4.3 min.", "r²SCAN+U single point, 8 runs (36 atoms, spin-polarised): from 20 s (25 k-points) to 38 s (24 k-points) on 16 vCPUs (AMD EPYC), summing to 4.1 min.", "UppASD, classical Heisenberg Monte Carlo temperature scan with the model's ground state and spin waves (2 spins and 18 couplings per cell, supercells of some thousands of spins): 32 s on 16 vCPUs (AMD EPYC).", "Together these used 91 vCPU-minutes."]}}